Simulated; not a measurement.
{"formula": "Sc2HfTi3N6", "space_group": "C2/m", "property": "band gap", "method": {"name": "HSE06, without phonons or spin–orbit coupling", "program": "dft", "known_error": "In our tests HSE06 closed several narrow gaps, of up to 0.3 eV, and an optical one of 0.75 eV. A zero can also be false where the real crystal has a lower symmetry."}, "notes": ["The calculation keeps the crystal's symmetry, so it could miss a gap that needs orbitals or charges to order, or atoms to pair."], "values": {"band_gap_eV": 0.0}, "structure": {"cell": {"a": 5.342, "b": 9.257, "c": 5.35, "beta": 109.44}, "sites": [["Sc", "4g", 0, 0.3333, 0], ["Hf", "2a", 0, 0, 0], ["Ti", "2d", 0, 0.5, 0.5], ["Ti", "4h", 0, 0.1703, 0.5], ["N", "4i", 0.2448, 0, 0.738], ["N", "8j", 0.2471, 0.3337, 0.7396]], "relaxed_in": "r²SCAN", "starting_structure": "a calculated one from the Alexandria database"}, "ground_state": {"method": "r²SCAN", "program": "dft", "energy_above_hull_meV_per_atom": 30, "band_gap_eV": 0.0, "band_gap_with_spin_orbit_eV": 0.0, "magnetic_order": "none"}, "run_times": {"this_property": ["HSE06 single point with band energies (12 atoms, 5×5×5 k-mesh, bands at 11 k-points): 25 s on 16 vCPUs (AMD EPYC).", "HSE06 single point (12 atoms, 5×5×5 k-mesh): 20 s on 16 vCPUs (AMD EPYC).", "Together these used 12 vCPU-minutes."]}}